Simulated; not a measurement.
{"step": "NH3* → NH2* + H*", "covered_by": "PhMe*, 2 in the cell, or 1.1 a nm²", "abbreviations": {"PhMe": "toluene, C7H8"}, "face": "Mo(110)", "about": "Part of a network of reactions for the thermal atomic layer deposition of Mo on itself. The slab was cut from the crystal at rev-vdW-DF2's lattice (a = 3.149 Å), and is 6.7 Å thick, with its lowest 50% of atoms held. In rev-vdW-DF2's tests of this slab with Cl, CO and an adatom, a finer k-mesh than the energies' moved an energy of adsorption by up to 0.03 eV (1.5%), a wider cell (where the site was the same) by 0.02 eV (0.8%), and more held layers by 0.02 eV (0.9%), where the percentages are of those energies' mean size. ", "method": "Plane-wave PAW DFT in our DFT code. rev-vdW-DF2 made the structures and vibrations, from starts that learned potentials proposed, and r²SCAN+rVV10, optB88-vdW and RPBE are single points on those structures. optB88-vdW is close kin to rev-vdW-DF2, so their agreement shows little. RPBE has no dispersion, so it binds large fragments too weakly, to the slab and to each other. A star marks what is adsorbed. Energies are electronic, with no zero-point energy unless they say so. PET-MAD ran with D3 dispersion. The slab is Mo100, with its lowest 50 atoms held, in a cell of 1.75 nm² by 25 Å, with a dipole correction. Its k-mesh is 2×2 shifted for structures and 3×3 for energies, which are extrapolated from a Gaussian smearing of 0.2 eV. Each energy had a search for lower electronic states. rev-vdW-DF2's also tested for a magnet, and the other methods have spin only where it found one. In a bond or a structure the slab's atoms are marked (s) and the layer's (l), and z is from the slab's highest atom under the layer alone. Atoms count as bonded within 1.22 times the sum of their covalent radii plus 0.1 Å, and hollows of different stacking aren't told apart. Wavenumbers are with the slab held still, so by the reduced mass the stretch of a bond to one of its atoms is too low, by up to about half where that atom is much the lighter. The layer is held still too, so the stretch of a heavy atom's bond to one of its light atoms can be several times too low. The layer's copies are spectators, and whatever the equation names is added to them. Every structure has that same count, which stay whole on the slab but are arranged anew, and its energy is taken against the layer alone, as its own search arranged it, which needn't be the lowest way. What is added can squeeze the spectators into the rest of a small cell, which can cost more than on a wide face at this coverage. Only a metal atom that is added, bare or in a complex, may bond to spectators, and not if one of its ligands is their like. Any other bond to one counts as another species, and so as another step. Whether such a layer would form, or last at a process's temperature, isn't tested here. Each reactant and product is at its lowest found, in a cell of its own with the whole layer.", "the_layer_alone_in_rev-vdW-DF2": {"copies_by_their_bonds": {"C to 1 Mo (×3); C to 2 Mo (×2); C to 3 Mo": 2}}, "search": "The learned potential PET-MAD began 18 scans and 40 guesses with the bonds half made, tried tops in 112 further arrangements of the spectators, and refined the lowest. DFT tried 3 of its lowest paths, and a lower one may exist. Moves between sites, of the spectators too, are taken to be faster than the step.", "known_errors": ["Against 15 barriers of small molecules on Ru, Rh, Ir and NiAl, derived from measurements (three are those of functionals that match molecular beams, one of them RPBE), the mean absolute error was 0.41 eV (46% of the mean size) in rev-vdW-DF2, 0.50 (55%) in r²SCAN+rVV10, 0.35 (39%) in optB88-vdW and 0.16 (18%) in RPBE. On average rev-vdW-DF2 put the 7 from the gas 0.56 eV (77%) too low, the 5 splittings on the surface 0.29 eV (31%) too low and the 3 recombinations 0.28 eV (22%) too high. In rev-vdW-DF2, 29 differences between them of over 0.2 eV (0.87 on average) were 58% off, and 86% had the right sign. So rev-vdW-DF2 missed our pass mark (0.2 eV and 25%, with differences under 50% off and 85% right in sign). RPBE met it. Trends between faces are barely tested. No measured case had a halogen, a precursor or a large ligand, or was on Mo or a silicide.", "That check is of clean faces. Among spectators only two values were checked, water's binding among O on Ru and CO's barrier to burning among O on Rh (with 0.44 of a layer, against the measured 0.5), and the mean absolute error was 0.18 eV (20% of the mean size) in rev-vdW-DF2, 0.33 (37%) in r²SCAN+rVV10, 0.18 (21%) in optB88-vdW and 0.27 (30%) in RPBE. These are too few for a pass.", "A lower arrangement may exist. A fragment that is no step's reactant has seldom had such a start.", "Of 161 random states and tops on covered faces, a search twice as long from another seed found one lower by over 0.1 eV for 29 (18%), by 1.12 eV at most, and only a higher one for 25. It found one for 1 of the 2 that had none.", "In 14 random cases with no spin in the narrower cells, VASP's r²SCAN+rVV10 gave the saddles' heights over their two ends within 0.008 eV of this program's on average (1.0% of their mean size), and 0.04 eV at worst."], "outcome": "The top is a saddle that was converged on DFT's forces, with a negative curvature along its mode. DFT relaxations from its two sides gave the structures before and after it. Those could stop at 0.05 eV/Å, so either may be a shelf and no true minimum.", "top_above_the_reactants_eV": {"covered": {"rev-vdW-DF2": 0.67, "r²SCAN+rVV10": 0.68, "optB88-vdW": 0.73, "RPBE": 0.81, "range": "0.14 eV, 19% of their mean size (0.06 eV without RPBE)"}, "clean": {"rev-vdW-DF2": 0.76, "r²SCAN+rVV10": 0.78, "optB88-vdW": 0.82, "RPBE": 0.92}}, "top_above_the_free_molecule_eV": {"covered": {"rev-vdW-DF2": -0.27, "r²SCAN+rVV10": -0.34, "optB88-vdW": -0.22, "RPBE": 0.35, "range": "0.69 eV, 234% of their mean size (0.12 eV without RPBE)", "signs": "differ, but only by RPBE's"}, "clean": {"rev-vdW-DF2": -0.35, "r²SCAN+rVV10": -0.44, "optB88-vdW": -0.3, "RPBE": 0.26}}, "top_above_the_products_eV": {"covered": {"rev-vdW-DF2": 1.62, "r²SCAN+rVV10": 1.7, "optB88-vdW": 1.66, "RPBE": 1.59, "range": "0.11 eV, 7% of their mean size (0.08 eV without RPBE)"}, "clean": {"rev-vdW-DF2": 1.59, "r²SCAN+rVV10": 1.68, "optB88-vdW": 1.64, "RPBE": 1.57}}, "reaction_energy_eV": {"covered": {"rev-vdW-DF2": -0.94, "r²SCAN+rVV10": -1.02, "optB88-vdW": -0.93, "RPBE": -0.78, "range": "0.24 eV, 26% of their mean size (0.09 eV without RPBE)", "signs": "agree"}, "clean": {"rev-vdW-DF2": -0.83, "r²SCAN+rVV10": -0.9, "optB88-vdW": -0.82, "RPBE": -0.65}}, "rise_of_the_top_from_the_clean_face_eV": {"rev-vdW-DF2": 0.09, "r²SCAN+rVV10": 0.1, "optB88-vdW": 0.08, "RPBE": 0.1, "range": "0.02 eV, of values near zero (0.02 eV without RPBE)", "signs": "agree"}, "rates": {"about": "By transition-state theory, at kT/h over the highest in free energy of the top and the two sides, with no tunnelling, diffusion or count of equivalent paths. Where two fragments meet, a constant is per site, and is to be multiplied by both coverages. The adsorbate's atoms vibrate harmonically on a rigid slab, with imaginary modes and those under 50 cm⁻¹ raised to that, which understates the entropy of what is loosely bound. They leave out the layer's own vibrations and the entropy of its arrangements.", "°C": [200, 300, 400], "forward": {"rev-vdW-DF2_zero_point_change_to_the_top_eV": -0.18, "rev-vdW-DF2_prefactor_over_the_top_at_300_°C_per_s": "9.1e+11", "log10_rate_constant_per_s": {"rev-vdW-DF2": [6.7, 7.6, 8.3], "r²SCAN+rVV10": [6.6, 7.6, 8.2], "optB88-vdW": [6.1, 7.2, 7.9], "RPBE": [5.2, 6.4, 7.3], "range": [1.5, 1.2, 1.0], "range_without_RPBE": [0.6, 0.4, 0.4]}}, "backward": {"rev-vdW-DF2_zero_point_change_to_the_top_eV": -0.04, "rev-vdW-DF2_prefactor_over_the_top_at_300_°C_per_s": "1.6e+13", "log10_rate_constant_per_s": {"rev-vdW-DF2": [-3.7, -0.7, 1.4], "r²SCAN+rVV10": [-4.6, -1.4, 0.8], "optB88-vdW": [-4.1, -1.1, 1.1], "RPBE": [-3.4, -0.4, 1.7], "range": [1.2, 1.0, 0.9], "range_without_RPBE": [0.9, 0.7, 0.6]}}, "from_the_gas": {"about": "Of an ideal gas that is trapped at every collision, and then either leaves or takes this step, on 15 sites a nm². It assumes a free way to where the path begins, which may be a ready hole in the layer, so the real chance may be orders of magnitude lower.", "collisions_per_site_and_s_at_10_Pa": [20000.0, 18000.0, 16000.0], "log10_chance_per_collision_if_the_way_in_is_free": {"rev-vdW-DF2": [-0.1, -0.3, -0.5], "r²SCAN+rVV10": [0.0, -0.1, -0.2], "optB88-vdW": [-0.2, -0.5, -0.8], "RPBE": [-6.0, -5.4, -5.0], "range": [6.0, 5.3, 4.8], "range_without_RPBE": [0.2, 0.4, 0.6]}}}, "in_rev-vdW-DF2": {"apart": {"NH3*": "N to 1 Mo", "H*": "H to 3 Mo", "NH2*": "N to 2 Mo"}, "along_the_path": {"before": {"eV_against_the_top_on_the_structures_mesh": -0.65, "parting_N1–H4_Å": 1.03, "bonded": "N to 1 Mo"}, "top": {"eV_against_the_top_on_the_structures_mesh": 0.0, "parting_N1–H4_Å": 1.33, "bonded": "N to 2 Mo; H to 1 Mo"}, "after": {"eV_against_the_top_on_the_structures_mesh": -1.53, "parting_N1–H4_Å": 2.42, "bonded": "N to 2 Mo; H to 2 Mo"}}, "at_the_top": {"bonds_to_the_slab_Å": {"N1–Mo(s)": [2.24, 2.42], "H4–Mo(s)": [1.93]}, "own_bonds_Å": {"N1–H2": 1.03, "N1–H3": 1.03, "N1–H4": 1.33}, "bader_charge_e": -0.34, "bader_charges_e": {"N1": -1.12, "H2": 0.37, "H3": 0.37, "H4": 0.05}, "work_function_eV": {"the_layer_alone": 3.99, "with_it": 3.74}, "wavenumbers_cm-1": "1289i 149 219 372 428 541 791 992 1410 1549 3271 3359", "to_the_nearest_spectators_Å": ["H4–H(l) 2.62", "H2–H(l) 3.48"], "structure_Å": "N1 0.00 0.00 1.79; H2 -0.20 -0.80 2.41; H3 0.41 0.75 2.37; H4 -1.03 0.77 1.48; Mo(s) 1.25 -0.36 -0.03; Mo(s) -1.47 -0.25 -0.11; H(l) -3.04 1.92 2.70; H(l) 2.40 -3.09 2.11"}}, "notes": ["Some of the clean face's values are from a cell of another width."], "doubts": ["The barrier to getting through the layer from the gas has no estimate here, and may be what limits this step."], "run_times": ["a search for a fragment's layers with the learned potential PET-MAD (175 atoms): 1,630 s on 16 vCPUs (AMD EPYC).", "anneals by molecular dynamics, and relaxations with a learned potential, and not DFT (130 atoms): 56 s on one shared H100.", "relaxations with a learned potential, and not DFT (130 atoms): 2 s on one shared H100.", "rev-vdW-DF2 relaxation of a slab in our DFT code, 4 runs (130 atoms): 280 to 447 s each on 16 vCPUs (AMD EPYC).", "rev-vdW-DF2 single point on a slab in our DFT code, with a search for lower electronic states, 3 runs (130 to 134 atoms): 67 to 1,399 s each on 16 vCPUs (AMD EPYC, Intel Xeon).", "a search for a fragment's poses with the learned potential PET-MAD (104 atoms): 131 s on 16 vCPUs (Intel Xeon).", "a search for a step's saddles with the learned potential PET-MAD, 2 runs (104 to 134 atoms): 1,434 to 1,687 s each on 16 vCPUs (AMD EPYC).", "a search for a fragment's poses among spectators with the learned potential PET-MAD (134 atoms): 508 s on 16 vCPUs (Intel Xeon).", "rev-vdW-DF2 search for a saddle and its ends in our DFT code, with the learned potential PET-MAD choosing the steps (134 atoms): 3,436 s on 16 vCPUs (Intel Xeon).", "r²SCAN+rVV10 single point on a slab in our DFT code, with a search for lower electronic states, 2 runs (130 to 134 atoms): 297 to 367 s each on 16 vCPUs (AMD EPYC).", "optB88-vdW single point on a slab in our DFT code, with a search for lower electronic states, 2 runs (130 to 134 atoms): 108 to 172 s each on 16 vCPUs (AMD EPYC, Intel Xeon).", "RPBE single point on a slab in our DFT code, with a search for lower electronic states, 2 runs (130 to 134 atoms): 90 to 120 s each on 16 vCPUs (AMD EPYC, Intel Xeon).", "rev-vdW-DF2 force constants of an adsorbate by finite differences in our DFT code (134 atoms): 787 s on 16 vCPUs (AMD EPYC)."]}